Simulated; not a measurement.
{"formula": "Ni3RhGa4", "space_group": "I4/mmm", "property": "magnetic ground state among collinear orders", "method": {"name": "r²SCAN", "program": "dft", "known_error": "On metals of V to Ni other than oxides and halides in our tests, it told rightly whether a magnet has a net moment or is an antiferromagnet in 82 of 96, made strong magnets' net moments 14% too large on average, and gave moments to 13 of 22 that have no magnetic order. Its competing phases and elements may have used any of our builds. Put on one zero, their energies agreed within 0.13 meV per atom in nine of ten, but about one magnetic run in fifty ended in another state."}, "notes": ["The moments are spins alone, and a site's is that within a sphere whose radius is about 0.4 of its atom's shortest bond.", "A label such as Ni1 counts that element's sites, in the structure's order.", "Plain r²SCAN's moments in the antiferromagnetic metals that we tested were about right where the measured ones are large, but 1 to 2 μB too high where those are about 2 μB or less. Plain r²SCAN also gives moments, small or large, to many metals that have no magnetic order."], "caution": "Some of these results are doubtful; see the notes after them.", "structure": {"cell": {"a": 4.002, "c": 12.409}, "sites": [["Ni", "2a", 0, 0, 0], ["Ni", "4e", 0, 0, 0.2554], ["Rh", "2b", 0, 0, 0.5], ["Ga", "8g", 0, 0.5, 0.1297]], "relaxed_in": "r²SCAN", "starting_structure": "a calculated one from the Alexandria database"}, "values": {"magnetic_order": "antiferromagnetic", "kind_of_order_is_decided_in_this_method": false, "net_moment_μB_per_formula_unit": 0.0, "site_moments_μB": {"Ni1": [0.19, -0.19], "Rh": [0.11, -0.11]}, "list_of_orders": [{"order": "the ground state's order (spins opposed in all of the Ni1–Ni1 pairs at 6.76 Å)", "energy_meV_per_magnetic_atom": -2.1}, {"order": "no moments", "energy_meV_per_magnetic_atom": 0}]}, "ground_state": {"method": "r²SCAN", "program": "dft", "energy_above_hull_meV_per_atom": 60}, "notes_on_the_results": {"notes": ["By their coarse meshes of k-points, the list's energies can be several meV off.", "The magnetic order is undecided, since the lowest states are too close to rank with confidence. The values are for one of them. Spins are parallel out to 5.66 Å, and opposed in all of the Ni1–Rh pairs at 6.20 Å and in none at 6.33 Å. The spins form alternating (001) layers, 6.2 Å apart. Only some starts reach its moments, and DFT often gives such a metal moments that the real one lacks, so this one's may not be real.", "This is the lowest state found from six collinear starts. The list's distances and energies, per magnetic atom, are from rougher runs with fewer k-points, on the structure relaxed from parallel spins. With the two compared states relaxed and with the full k-points, this state lies 1.5 meV per magnetic atom below the state without moments. The atoms that count as magnetic here are 1/3 of the Ni and all of the Rh."]}}